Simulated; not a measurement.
{"formula": "C4H2CoN2O5S", "space_group": "P2_1", "property": "effective masses", "method": {"name": "r²SCAN+rVV10 without spin–orbit coupling or phonons, as the bare bands' conductivity masses, averaged over each edge's carriers at 300 K", "program": "The DFT code and BoltzTraP2 26.3.1"}, "notes": ["A carrier's mass is the harmonic mean over directions.", "The distance to the next band is the least at one k-point, among the states within 0.1 eV of the edge.", "The moments are held in their order, which a real crystal may have lost at 300 K. Another order, even of nearly the same energy, can halve or double a heavy mass.", "Values are capped at 50 mₑ. A heavier mass is only rough, and the interpolation's noise can make it far too light.", "Coordinates of k are in the reciprocal axes of the conventional cell.", "The remaining notes are on the crystal's structure and ground state.", "Without a U, the gap in r²SCAN+rVV10 of a compound with moments on an open d shell can be several times too narrow.", "r²SCAN+rVV10 can choose the wrong magnetic order, or give one to a crystal that really has none."], "caution": "Some of these results are doubtful; see the notes after them.", "structure": {"cell": {"a": 6.995, "b": 6.993, "c": 13.214, "beta": 91.13}, "sites": [["Co", "2a", 0.2024, 0, 0.3189], ["Co", "2a", 0.2755, -0.0008, 0.8204], ["C", "2a", 0.1013, 0.3167, 0.1911], ["C", "2a", 0.1909, 0.1767, 0.1205], ["C", "2a", 0.2108, 0.3402, 0.9382], ["C", "2a", 0.2267, 0.1836, 0.0157], ["C", "2a", 0.398, 0.0688, 0.511], ["C", "2a", 0.4153, 0.0627, 0.6177], ["C", "2a", 0.4278, 0.6279, 0.3106], ["C", "2a", 0.4539, 0.5845, 0.5691], ["O", "2a", 0.0084, 0.4528, 0.1539], ["O", "2a", 0.0715, 0.4165, 0.6797], ["O", "2a", 0.1185, 0.2763, 0.284], ["O", "2a", 0.189, 0.5091, 0.9629], ["O", "2a", 0.2313, 0.2832, 0.8471], ["O", "2a", 0.2819, 0.5839, 0.5459], ["O", "2a", 0.2956, 0.7249, 0.3463], ["O", "2a", 0.3525, 0.7231, 0.8245], ["O", "2a", 0.4523, 0.5885, 0.2186], ["O", "2a", 0.4786, 0.0872, 0.34], ["N", "2a", 0.2199, 0.0317, 0.4786], ["N", "2a", 0.2304, 0.006, 0.161], ["N", "2a", 0.2525, 0.0108, 0.661], ["N", "2a", 0.2907, 0.0171, 0.9811], ["H", "2a", 0.1384, 0.3859, 0.7439], ["H", "2a", 0.1572, 0.4915, 0.6355], ["H", "2a", 0.2837, 0.6337, 0.8694], ["H", "2a", 0.3999, 0.6578, 0.7639], ["S", "2a", 0.0856, 0.9827, 0.5742], ["S", "2a", 0.3042, 0.8619, 0.0728]], "relaxed_in": "r²SCAN+rVV10", "starting_structure": "a measured one from the Crystallography Open Database"}, "values": {"electron_mass_mₑ": "over 50", "electron_masses_by_direction_mₑ": {"along a": "over 50", "along b": "over 50", "along c": "over 50"}, "electron_density_of_states_mass_mₑ": 16, "effective_density_of_conduction_states_at_300_K_per_cm3": 1.6e+21, "conduction_bottom_at": "zone-boundary point k = (0.5, 0, −0.5)", "distance_to_the_next_conduction_band_of_its_spin_eV": 0.03, "hole_mass_mₑ": "over 50", "hole_masses_by_direction_mₑ": {"along a": "over 50", "along b": "over 50", "along c": "over 50"}, "hole_density_of_states_mass_mₑ": 20, "effective_density_of_valence_states_at_300_K_per_cm3": 2.2e+21, "valence_top_at": "zone-boundary point k = (0.5, 0.5, −0.5)", "distance_to_the_next_valence_band_of_its_spin_eV": 0.03}, "ground_state": {"method": "r²SCAN+rVV10", "program": "dft", "energy_above_hull_meV_per_atom": 186, "magnetic_order": "antiferromagnetic"}, "notes_on_the_results": {"notes": ["Electrons, whose edge lies at the zone-boundary point k = (0.5, 0, −0.5): 77 mₑ along a, 86 along b and 1600 along c, with a harmonic mean of 120. Their density-of-states mass, with all bands and valleys, is 16.0 mₑ. At the edge's own wavevector, the next band of its spin lies 0.07 eV higher. Among the states within 0.1 eV of the edge, that vertical distance falls to about 0.03 eV.", "Holes, whose edge lies at the zone-boundary point k = (0.5, 0.5, −0.5): 75 mₑ along a, 80 along b and 2000 along c, with a harmonic mean of 110. Their density-of-states mass, with all bands and valleys, is 19.9 mₑ. At the edge's own wavevector, the next band of its spin lies 0.08 eV lower. Among the states within 0.1 eV of the edge, that vertical distance falls to about 0.03 eV.", "HSE06 puts the conduction bottom at zone-boundary point k = (0.5, 0, 0), so the electrons' masses may differ from these.", "The gap of these bands, 1.62 eV, is well under HSE06's, 3.31, but HSE06 can overstate the gaps of such compounds, so either may be the nearer."], "on_the_method": {"known_error": "We have no test on magnets or on bands as narrow as its electrons' and holes', whose masses depend strongly on the functional, and whose real carriers often hop as small polarons."}}, "run_times": {"this_property": ["r²SCAN+rVV10 single point with band energies, 4 runs (60 atoms, 64 k-points, spin-polarised): from 2.4 min (bands at 46 k-points) to 9.3 min (bands at 320 k-points) on 16 vCPUs (AMD EPYC), summing to 23 min.", "BoltzTraP2, band interpolation and Boltzmann transport (60 atoms, 20 bands, 61 irreducible k-points): 6 s on 4 vCPUs (AMD EPYC).", "Together these used 6.1 vCPU-hours."]}}